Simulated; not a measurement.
{"formula": "Ba3La2Cr2Ti3O15", "space_group": "Cmmm", "property": "relaxed structure and formation energy", "method": {"name": "r²SCAN+U (U = 1 eV on Cr and 1.4 eV on Ti)", "program": "dft", "known_error": "On oxides and halides with a U in our tests, it missed measured formation enthalpies by 0.03 eV per atom and volumes by 1% on average. Its competing phases and elements may have used any of our builds. Put on one zero, their energies agreed within 0.13 meV per atom in nine of ten, but about one magnetic run in fifty ended in another state."}, "notes": ["A learned potential took the relaxation's first steps, and DFT finished it. No distortion of lower symmetry was looked for, except any that an order of spins or orbitals brings, so the crystal may be unstable against one.", "The hull is built from a list of measured and predicted phases of these elements, in the same method. Most of those were relaxed by a learned potential and then loosely by DFT, which in a few left the potential's cell as it was.", "The energies of the metals with a U, and of O₂, F₂ and Cl₂, each have a shift that is fitted to measured formation enthalpies.", "A label such as Ba1 counts that element's sites, in the structure's order.", "The formation energy is relative to bcc Ba, double hcp La, Cr's fitted energy, Ti's fitted energy and O₂'s fitted energy.", "Its gap is called direct or indirect in the zone of the magnetic cell, which is twice as large as the crystal's primitive cell and folds its bands.", "In our tests on oxides, the gap in r²SCAN with a U missed measured ones by 0.5 eV on average, and was about as often too wide as too narrow.", "r²SCAN+U can choose the wrong magnetic order, or give one to a crystal that really has none."], "structure": {"cell": {"a": 5.611, "b": 27.81, "c": 3.951}, "sites": [["Ba", "2a", 0, 0, 0], ["Ba", "4i", 0, 0.3977, 0], ["La", "4i", 0, 0.2029, 0], ["Cr", "4j", 0, 0.2988, 0.5], ["Ti", "2c", 0.5, 0, 0.5], ["Ti", "4j", 0, 0.1025, 0.5], ["O", "2b", 0.5, 0, 0], ["O", "4f", 0.25, 0.25, 0.5], ["O", "4i", 0, 0.1042, 0], ["O", "4i", 0, 0.295, 0], ["O", "8q", 0.2366, 0.1533, 0.5], ["O", "8q", 0.2494, 0.4489, 0.5]], "relaxed_in": "r²SCAN+U (U = 1 eV on Cr and 1.4 eV on Ti)", "before_relaxation": {"source": "a calculated one from the Materials Project", "space_group": "Cmmm", "cell": {"a": 5.675, "b": 28.081, "c": 3.993}, "sites": [["Ba", "2a", 0, 0, 0], ["Ba", "4i", 0, 0.3982, 0], ["La", "4i", 0, 0.2032, 0], ["Cr", "4j", 0, 0.299, 0.5], ["Ti", "2c", 0.5, 0, 0.5], ["Ti", "4j", 0, 0.1026, 0.5], ["O", "2b", 0.5, 0, 0], ["O", "4f", 0.25, 0.25, 0.5], ["O", "4i", 0, 0.104, 0], ["O", "4i", 0, 0.2943, 0], ["O", "8q", 0.2354, 0.1531, 0.5], ["O", "8q", 0.2492, 0.449, 0.5]]}}, "values": {"formation_energy_eV_per_atom": -3.313, "energy_above_hull_meV_per_atom": 13, "band_gap_eV": 1.8, "gap_is_direct": true, "least_direct_gap_eV": 1.8, "density_g_per_cm3": 6.34, "volume_Å3_per_atom": 12.33, "magnetic_order": "antiferromagnetic", "kind_of_order_is_decided_in_this_method": true, "net_moment_μB_per_formula_unit": 0.0, "dimensions_of_bonding": 3, "is_polar": false, "nearest_neighbours_Å": {"Ti–O": 1.94, "Cr–O": 1.95, "La–O": 2.56, "Ba–O": 2.81}, "neighbours": {"Ba1 and Ba2": "12 O at 2.81 to 2.90 Å [BaO₁₂ cuboctahedron]", "La": "12 O at 2.56 to 2.81 Å [LaO₁₂ cuboctahedron]", "Cr": "6 O (2 at 1.95, 2 at 1.98 and 2 at 1.99 Å) [CrO₆ octahedron, angles 86 to 96°]", "Ti1 and Ti2": "6 O at 1.94 to 2.01 Å [TiO₆ octahedron]", "O1 and O6": "2 Ti at 1.98 to 2.01 Å (180° apart) and 4 Ba at 2.81 to 2.85 Å", "O2": "2 Cr at 1.95 Å (180° apart) and 4 La at 2.75 Å", "O3": "2 Ti at 1.98 Å (177° apart), 1 La at 2.74 Å and 3 Ba (2 at 2.81 and 1 at 2.90 Å)", "O4": "2 Cr at 1.98 Å (174° apart), 3 La (1 at 2.56 and 2 at 2.81 Å) and 1 Ba at 2.86 Å", "O5": "1 Ti at 1.94 Å, 1 Cr at 1.99 Å (Ti–O–Cr 175°), 2 La at 2.75 Å and 2 Ba at 2.84 Å"}, "shortest_distances_of_other_pairs_Å": {"La–Cr": 3.32, "Ba–Cr": 3.39, "La–Ti": 3.42, "Ba–Ti": 3.43, "La–La": 3.84, "Cr–Cr": 3.9, "Cr–Ti": 3.92, "Ba–Ba": 3.95, "Ti–Ti": 3.95, "Ba–La": 3.96}, "lowest_mixture_of_other_formulas": [{"formula": "BaTiO3", "space_group": "R3m", "share_of_atoms": 0.6, "formation_energy_eV_per_atom": -3.412, "structure_is_from": "the Materials Project"}, {"formula": "LaCrO3", "space_group": "Pnma", "share_of_atoms": 0.4, "formation_energy_eV_per_atom": -3.199, "structure_is_from": "the Materials Project"}], "energy_above_that_mixture_meV_per_atom": 13}, "notes_on_the_results": {"notes": ["Through its 12 O, Ba1 shares faces with 6 Ba and 8 Ti, and corners with 10 Ba and 2 La. Through its 12 O, Ba2 shares faces with 4 Ba, 2 La, 2 Cr and 6 Ti, and corners with 7 Ba and 5 La. Through its 12 O, La shares faces with 2 Ba, 4 La, 6 Cr and 2 Ti, and corners with 6 Ba and 6 La. Through its 6 O, Cr shares faces with 2 Ba and 6 La, and corners with 4 Cr (Cr–O–Cr 174 to 180°) and 2 Ti. Through its 6 O, Ti1 shares faces with 8 Ba, and corners with 6 Ti (Ti–O–Ti 180°). Through its 6 O, Ti2 shares faces with 6 Ba and 2 La, and corners with 2 Cr and 4 Ti (Ti–O–Ti 177 to 180°).", "No other structure of this formula was found to lie lower.", "Occupations of the d shells' natural orbitals, out of 1 for each spin, with U = 1 eV on Cr and 1.4 eV on Ti: Cr, majority 0.98 × 3, 0.30 × 2 and minority 0.24 × 2, 0.11 × 3; Ti1, 0.29 × 2, 0.18 × 3 in both spins; Ti2, majority 0.29, 0.28, 0.19, 0.18 × 2 and minority 0.29 × 2, 0.18 × 3."]}, "run_times": {"relaxation_and_ground_state": ["The learned potential PET-OMat, first guess at the structure, which DFT may not use (25 atoms): 12 s on 4 vCPUs (AMD EPYC).", "r²SCAN+U single point, 6 runs (25 atoms): from 13 s (30 k-points, light settings) to 40 s (30 k-points, spin-polarised) on 4 vCPUs, summing to 2.5 min.", "r²SCAN+U single point, 14 runs (spin-polarised): from 12 s (25 atoms, 80 k-points, light settings) to 42 s (50 atoms, 60 k-points) on 16 vCPUs (AMD EPYC), summing to 5.8 min.", "r²SCAN+U relaxation, 2 runs (spin-polarised): 17 s (25 atoms, 30 k-points, 8 steps) and 27 s (50 atoms, 15 k-points, 6 steps) on 16 vCPUs (AMD EPYC).", "r²SCAN+U single point with band energies, 2 runs (50 atoms, 60 k-points, spin-polarised): 54 s (bands at 13 k-points) and 84 s (bands at 38 k-points) on 16 vCPUs (AMD EPYC).", "Together these used 2.5 vCPU-hours."]}}